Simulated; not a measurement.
{"property": "core-level binding energies and their shifts (XPS)", "surface": "bare Co(0001)", "species": "What this step leaves on the surface.", "step": "Dissociative adsorption, on bare Co(0001): Ru(dmbd)(CO)₃ dissociates at its bond to CO", "equation": "Ru(dmbd)(CO)₃ → Ru(dmbd)(CO)₂* + CO*", "notation": "A star marks what is bound to the surface. dmbd is 2,3-dimethylbutadiene and CO is carbonyl.", "molecules": ["Ru(dmbd)(CO)₃, tricarbonyl(2,3-dimethylbutadiene)ruthenium"], "structure_from": "r²SCAN+rVV10 in our DFT code relaxed it, after a search with a learned potential. In that functional the step's energy is -3.28 eV, where a negative one is downhill. That doesn't show that the step occurs, and the product may have lower forms.", "series": ["Core levels after a step on several surfaces: Ru(dmbd)(CO)₃ dissociates at its bond to CO, changing the surface"], "slab": "The slab was cut from the bulk crystal, with 4 atomic layers. The lowest 2 are held at the bulk's places. Here its cell has 64 Co, Ru, 9 C, 10 H and 3 O in all, on 0.84 nm², which makes 1.19 of the added species per nm².", "definition": "A binding energy is the energy that takes one electron out of that atom's core shell, with the other electrons relaxed and the nuclei held, as in the main line of an X-ray photoelectron spectrum (XPS). It counts from the Fermi level. For a shift from a gas, the clean face's work function is added. A shift is this line less the other, so that a positive one is a higher binding energy. Its initial-state part is the change in the depth of the shell's Kohn–Sham level without a hole, and its final-state part is the rest, which is negative where the hole is better screened. Satellites, multiplets and vibrations are left out.", "method": "Plane-wave PAW DFT in VASP 6.6.1, in r²SCAN, RPBE and PBEsol, all on that one structure, with a cutoff of 450 eV, real-space projectors, Gaussian smearing of 0.15 eV, a shifted 3×3 mesh, and the Coulomb kernel cut off across the vacuum. The PAW files are Co, Ru, C, H and O. Each energy is the difference of two self-consistent total energies, with and without the hole (ΔSCF). The hole is spherical and has no spin, and the rest of the core is frozen. The runs are spin-polarised, with a free moment. The electron goes to the Fermi level. Our own classical correction, for a charge and its mirror image with the calculated dipole, takes out the repulsion of the hole's periodic images. Charges are Bader's, from critic2, and count the hole's own. They're only a rough guide to a shift, since a hole makes its atom's basin swell, and the border between two atoms of one element moves easily. So a species' gain of Bader electrons overstates what the hole draws from the slab, most of all where its atom is bonded to the surface. A bond here is a distance within about 0.4 Å of the sum of two covalent radii.", "scale": "The calculation gives only differences, so each functional is made to match one measured line of each element, which no shift depends on: Ru 3d5/2 at 280 eV from the Fermi level in ruthenium (as given by the X-Ray Data Booklet); O 1s at 539.9 eV in H2O gas (as given by Ozaki et al., 2016); C 1s at 290.84 eV in CH4 gas (as given by Wang and Chong, 2025); Co 2p3/2 at 778.06 eV from the Fermi level in CoTe₂ (as given by Shelke et al., 2025).", "known_errors": "Our lab check was on faces of metals, clean and with atoms or small molecules. r²SCAN missed 19 measured shifts of the substrate's own top atoms by 0.07 eV on average, or 20% of their mean size (RPBE by 0.06 eV and PBEsol by 0.06 eV), and by 0.1 at most, and had the right sign in 15 of the 15 of 0.2 eV or more. It missed 34 binding energies by 0.20 eV on average, or 0.05% (RPBE by 0.26 eV and PBEsol by 0.27 eV), and by 0.7 at most. In a change of those from one species or surface to another it missed by 0.29 eV, or 23% of the changes' mean size. That met our own marks. It had no case like this one, with such a species on this sort of substrate, so these values' errors may be larger. A transition metal's own line in a compound is less sure: r²SCAN missed 6 measured shifts of Ti, Cr, Fe and Co between gases by 0.45 eV on average, or 18% (HSE06 by 0.30 eV). The scale of Ru and Co is set in a metallic crystal, and carries over to other materials less well. On such scales r²SCAN's binding energies of gases were off from measurements by -0.1 to +0.1 eV for Sn, -1.2 to -0.3 eV for Ti, -1.1 to -0.3 eV for Cr, +0.3 to +0.4 eV for Fe and +0.2 to +0.9 eV for Co (at most 0.3%), and no other element was tested. A distance between such a line and another element's has that error too, and shifts between like compounds should be surer. On the molecules by which we chose the PAW files, r²SCAN's shifts differed on average from those of all-electron PySCF, whose whole core relaxes, by 0.34 eV for Ru (5%; 3 molecules; 0.07 eV in the final-state part alone), 0.03 eV for O (2%; 8 molecules; 0.05 eV in the final-state part alone), 0.05 eV for C (1%; 10 molecules; 0.03 eV in the final-state part alone) and 0.04 eV for Co (5%; 2 molecules; 0.17 eV in the final-state part alone). In tests on Al, Cu or Ru, a line moved by 0.02 eV on average and 0.07 at most with the holes twice as far apart, at the same coverage (6 holes, in PBEsol); by 0.01 eV on average and 0.02 at most with a finer k-mesh (6 holes, in PBEsol); by 0.04 eV on average and 0.14 at most with a cutoff of 600 eV and exact projectors (6 holes, in r²SCAN). At the top of a tall species the holes' distance moved one by 0.11 eV. No thicker slab of a metal was tested. No shift of a surface species from a free molecule was checked against measurements, and such a one also has the error of the face's vacuum level. The lines are for this coverage, and include the field of the species in the other cells. In three PBEsol tests outside metals, a quarter of the coverage moved a line by 0.14 to 0.37 eV, or 14 to 27% of the species' change to the vacuum level. A line also depends on its structure: bonds 0.02 Å shorter moved one molecule's Hf 4f by 0.22 eV.", "substrate": {"about": "Its own lines are of a hole in a supercell of 36 atoms of the bulk crystal, at the slab's calculated lattice. The scales' crystals have lattices of their own, so even a pure metal's line can differ a little from the one that sets its scale.", "binding_energy_eV": {"Co 2p3/2": {"r²SCAN": 778.42, "RPBE": 778.29, "PBEsol": 778.35}}, "clean_face's_work_function_eV": {"r²SCAN": 5.01, "RPBE": 4.78, "PBEsol": 5.1}, "work_function_with_the_species_in_r²SCAN_eV": 4.3}, "lines": [{"line": "Ru 3d5/2", "atom": "Ru1", "which_is": "Ru in C8H10O2Ru, bonded to 6 C, and to 2 Co of the surface", "atoms_like_it_with_itself": 1, "bond_lengths_ang": {"C": [1.96, 1.98, 2.2, 2.21, 2.26, 2.29], "surface Co": [2.46, 2.47]}, "height_over_the_clean_face's_outermost_heavy_atom_ang": 2.1, "binding_energy_eV": {"r²SCAN": 280.03, "RPBE": 280.04, "PBEsol": 279.99}, "shifts": [{"from": "free Ru(dmbd)(CO)3's Ru bonded to 7 C", "eV": {"r²SCAN": -2.36, "RPBE": -2.38, "PBEsol": -2.13}, "initial-state_part_in_r²SCAN_eV": 0.19, "final-state_part_in_r²SCAN_eV": -2.55}], "in_r²SCAN": {"bader_charge_without_and_with_the_hole_e": [0.46, 0.11], "species'_gain_of_bader_electrons_with_the_hole": 1.0, "correction_for_the_hole's_images_already_included_eV": 0.0}}, {"line": "O 1s", "atom": "O2", "which_is": "O in C8H10O2Ru, bonded to C, and to Co of the surface", "atoms_like_it_with_itself": 2, "bond_lengths_ang": {"C": [1.23], "surface Co": [2.12]}, "height_over_the_clean_face's_outermost_heavy_atom_ang": 2.1, "binding_energy_eV": {"r²SCAN": 530.83, "RPBE": 530.84, "PBEsol": 530.97}, "shifts": [{"from": "free Ru(dmbd)(CO)3's O bonded to C", "eV": {"r²SCAN": -3.32, "RPBE": -3.36, "PBEsol": -3.1}, "initial-state_part_in_r²SCAN_eV": -0.23, "final-state_part_in_r²SCAN_eV": -3.09}], "in_r²SCAN": {"bader_charge_without_and_with_the_hole_e": [-1.16, -0.77], "species'_gain_of_bader_electrons_with_the_hole": 0.88, "correction_for_the_hole's_images_already_included_eV": 0.0}}, {"line": "C 1s", "atom": "C3", "which_is": "C in CO, bonded to O, and to 3 Co of the surface", "atoms_like_it_with_itself": 1, "bond_lengths_ang": {"O": [1.19], "surface Co": [1.96, 1.96, 1.96]}, "height_over_the_clean_face's_outermost_heavy_atom_ang": 1.4, "binding_energy_eV": {"r²SCAN": 285.19, "RPBE": 285.09, "PBEsol": 285.28}, "shifts": [{"from": "free Ru(dmbd)(CO)3's C bonded to O and Ru", "eV": {"r²SCAN": -2.8, "RPBE": -2.83, "PBEsol": -2.61}, "initial-state_part_in_r²SCAN_eV": 0.23, "final-state_part_in_r²SCAN_eV": -3.03}], "in_r²SCAN": {"bader_charge_without_and_with_the_hole_e": [0.56, -0.1], "species'_gain_of_bader_electrons_with_the_hole": 1.14, "moment_without_and_with_the_hole_muB": [-0.06, -0.15], "correction_for_the_hole's_images_already_included_eV": 0.0}}, {"line": "C 1s", "atom": "C4", "which_is": "C in C8H10O2Ru, bonded to O and Ru, and to 3 Co of the surface", "atoms_like_it_with_itself": 2, "bond_lengths_ang": {"O": [1.23], "Ru": [1.98], "surface Co": [2.03, 2.13, 2.15]}, "height_over_the_clean_face's_outermost_heavy_atom_ang": 1.6, "binding_energy_eV": {"r²SCAN": 285.3, "RPBE": 285.29, "PBEsol": 285.49}, "shifts": [{"from": "free Ru(dmbd)(CO)3's C bonded to O and Ru", "eV": {"r²SCAN": -2.69, "RPBE": -2.62, "PBEsol": -2.41}, "initial-state_part_in_r²SCAN_eV": 0.45, "final-state_part_in_r²SCAN_eV": -3.14}], "in_r²SCAN": {"bader_charge_without_and_with_the_hole_e": [0.47, -0.23], "species'_gain_of_bader_electrons_with_the_hole": 1.07, "correction_for_the_hole's_images_already_included_eV": 0.0}}, {"line": "O 1s", "atom": "O5", "which_is": "O in CO, bonded to C", "atoms_like_it_with_itself": 1, "bond_lengths_ang": {"C": [1.19]}, "height_over_the_clean_face's_outermost_heavy_atom_ang": 2.6, "binding_energy_eV": {"r²SCAN": 530.81, "RPBE": 530.74, "PBEsol": 530.83}, "shifts": [{"from": "free Ru(dmbd)(CO)3's O bonded to C", "eV": {"r²SCAN": -3.34, "RPBE": -3.46, "PBEsol": -3.24}, "initial-state_part_in_r²SCAN_eV": -0.21, "final-state_part_in_r²SCAN_eV": -3.13}], "in_r²SCAN": {"bader_charge_without_and_with_the_hole_e": [-1.1, -0.73], "species'_gain_of_bader_electrons_with_the_hole": 0.98, "moment_without_and_with_the_hole_muB": [-0.11, -0.04], "correction_for_the_hole's_images_already_included_eV": 0.0}}, {"line": "C 1s", "atom": "C6", "which_is": "C in C8H10O2Ru, bonded to 2 H, C and Ru", "atoms_like_it_with_itself": 2, "bond_lengths_ang": {"H": [1.08, 1.08], "C": [1.41], "Ru": [2.29]}, "height_over_the_clean_face's_outermost_heavy_atom_ang": 3.4, "binding_energy_eV": {"r²SCAN": 283.42, "RPBE": 283.48, "PBEsol": 283.53}, "shifts": [{"from": "free Ru(dmbd)(CO)3's C bonded to 2 H, C and Ru", "eV": {"r²SCAN": -1.39, "RPBE": -1.5, "PBEsol": -1.32}, "initial-state_part_in_r²SCAN_eV": 0.75, "final-state_part_in_r²SCAN_eV": -2.14}], "in_r²SCAN": {"bader_charge_without_and_with_the_hole_e": [-0.17, -1.21], "species'_gain_of_bader_electrons_with_the_hole": 0.83, "correction_for_the_hole's_images_already_included_eV": -0.03}}, {"line": "C 1s", "atom": "C7", "which_is": "C in C8H10O2Ru, bonded to 3 C and Ru", "atoms_like_it_with_itself": 2, "bond_lengths_ang": {"C": [1.42, 1.44, 1.5], "Ru": [2.21]}, "height_over_the_clean_face's_outermost_heavy_atom_ang": 4.1, "doubt": "The hole draws much of an electron from the slab, although it lies over 4 Å above the surface. That state may be weak in a spectrum, whose main line would then lie higher.", "binding_energy_eV": {"r²SCAN": 284.59, "RPBE": 284.62, "PBEsol": 284.72}, "shifts": [{"from": "free Ru(dmbd)(CO)3's C bonded to 3 C and Ru", "eV": {"r²SCAN": -1.41, "RPBE": -1.5, "PBEsol": -1.32}, "initial-state_part_in_r²SCAN_eV": 0.56, "final-state_part_in_r²SCAN_eV": -1.97}], "in_r²SCAN": {"bader_charge_without_and_with_the_hole_e": [-0.11, -1.21], "species'_gain_of_bader_electrons_with_the_hole": 0.88, "correction_for_the_hole's_images_already_included_eV": -0.05}}, {"line": "C 1s", "atom": "C8", "which_is": "C in C8H10O2Ru, bonded to 3 H and C", "atoms_like_it_with_itself": 2, "bond_lengths_ang": {"H": [1.09, 1.09, 1.1], "C": [1.5]}, "height_over_the_clean_face's_outermost_heavy_atom_ang": 3.6, "binding_energy_eV": {"r²SCAN": 284.46, "RPBE": 284.49, "PBEsol": 284.4}, "shifts": [{"from": "free Ru(dmbd)(CO)3's C bonded to 3 H and C", "eV": {"r²SCAN": -1.45, "RPBE": -1.55, "PBEsol": -1.41}, "initial-state_part_in_r²SCAN_eV": 0.35, "final-state_part_in_r²SCAN_eV": -1.8}], "in_r²SCAN": {"bader_charge_without_and_with_the_hole_e": [-0.01, -1.13], "species'_gain_of_bader_electrons_with_the_hole": 0.7, "correction_for_the_hole's_images_already_included_eV": -0.08}}, {"line": "Co 2p3/2", "atom": "Co9", "which_is": "surface Co bonded to 9 Co, and to 2 C and Ru of the species", "atoms_like_it_with_itself": 1, "bond_lengths_ang": {"Co": "2.38 to 2.64", "species C": [2.13, 2.33], "species Ru": [2.47]}, "height_over_the_clean_face's_outermost_heavy_atom_ang": 0.0, "doubt": "The atom has a moment, so its measured line is split by the hole's spin, and this is only about the mean of those parts.", "binding_energy_eV": {"r²SCAN": 778.33, "RPBE": 778.23, "PBEsol": 778.28}, "shifts": [{"from": "the substrate's own line", "eV": {"r²SCAN": -0.08, "RPBE": -0.07, "PBEsol": -0.07}, "initial-state_part_in_r²SCAN_eV": -0.07, "final-state_part_in_r²SCAN_eV": -0.01}], "in_r²SCAN": {"bader_charge_without_and_with_the_hole_e": [0.13, 0.02], "moment_without_and_with_the_hole_muB": [1.64, 0.36], "correction_for_the_hole's_images_already_included_eV": 0.0}}, {"line": "Co 2p3/2", "atom": "Co10", "which_is": "surface Co bonded to 9 Co, and to O and C of the species", "atoms_like_it_with_itself": 2, "bond_lengths_ang": {"Co": "2.41 to 2.51", "species O": [2.12], "species C": [2.15]}, "height_over_the_clean_face's_outermost_heavy_atom_ang": 0.1, "doubt": "The atom has a moment, so its measured line is split by the hole's spin, and this is only about the mean of those parts.", "binding_energy_eV": {"r²SCAN": 778.37, "RPBE": 778.2, "PBEsol": 778.26}, "shifts": [{"from": "the substrate's own line", "eV": {"r²SCAN": -0.05, "RPBE": -0.09, "PBEsol": -0.1}, "initial-state_part_in_r²SCAN_eV": -0.1, "final-state_part_in_r²SCAN_eV": 0.05}], "in_r²SCAN": {"bader_charge_without_and_with_the_hole_e": [0.18, 0.06], "moment_without_and_with_the_hole_muB": [1.77, 0.49], "correction_for_the_hole's_images_already_included_eV": 0.0}}, {"line": "Co 2p3/2", "atom": "Co11", "which_is": "surface Co bonded to 9 Co, and to C of the species", "atoms_like_it_with_itself": 5, "bond_lengths_ang": {"Co": "2.45 to 2.54", "species C": [1.99]}, "height_over_the_clean_face's_outermost_heavy_atom_ang": 0.1, "doubt": "The atom has a moment, so its measured line is split by the hole's spin, and this is only about the mean of those parts.", "binding_energy_eV": {"r²SCAN": 778.31, "RPBE": 778.18, "PBEsol": 778.23}, "shifts": [{"from": "the substrate's own line", "eV": {"r²SCAN": -0.1, "RPBE": -0.11, "PBEsol": -0.12}, "initial-state_part_in_r²SCAN_eV": -0.13, "final-state_part_in_r²SCAN_eV": 0.03}], "in_r²SCAN": {"bader_charge_without_and_with_the_hole_e": [0.09, -0.01], "moment_without_and_with_the_hole_muB": [1.6, 0.33], "range_of_the_like_atoms'_initial-state_shifts_from_this_one_eV": [-0.03, 0.02], "correction_for_the_hole's_images_already_included_eV": 0.0}}, {"line": "Co 2p3/2", "atom": "Co12", "which_is": "surface Co bonded to 9 Co, and to Ru of the species", "atoms_like_it_with_itself": 1, "bond_lengths_ang": {"Co": "2.34 to 2.64", "species Ru": [2.46]}, "height_over_the_clean_face's_outermost_heavy_atom_ang": -0.1, "doubt": "The atom has a moment, so its measured line is split by the hole's spin, and this is only about the mean of those parts.", "binding_energy_eV": {"r²SCAN": 778.44, "RPBE": 778.25, "PBEsol": 778.3}, "shifts": [{"from": "the substrate's own line", "eV": {"r²SCAN": 0.03, "RPBE": -0.04, "PBEsol": -0.05}, "initial-state_part_in_r²SCAN_eV": 0.05, "final-state_part_in_r²SCAN_eV": -0.02}], "in_r²SCAN": {"bader_charge_without_and_with_the_hole_e": [-0.05, -0.17], "moment_without_and_with_the_hole_muB": [1.83, 0.47], "correction_for_the_hole's_images_already_included_eV": 0.0}}], "agreement_of_the_functionals": {"shifts_whose_sign_they_agree_on": 9, "shifts_whose_sign_they_disagree_on": 0, "other_shifts_within_0.1_eV_of_zero_in_one_or_more": 3, "their_mean_span": "0.16 eV, or 10% of the shifts' mean size"}, "clean_face's_top_atoms'_binding_energies_in_r²SCAN_eV": ["Co bonded to 9 Co, 0.0 Å deep: 778.28", "Co bonded to 12 Co, 1.9 Å deep: 778.47"], "structure": {"about": "In Å, with z along the outward normal. The atoms with lines are numbered, and the rest of the species and the slab's nearest atoms follow.", "cell_ang": [[9.853, 0.0, 0.0], [-4.927, 8.533, 0.0], [0.0, 0.0, 22.0]], "atoms": ["Ru1 0.00 0.00 0.00", "O2 -0.64 -2.95 0.08", "C3 -1.81 4.58 -0.64", "C4 -0.58 -1.84 -0.45", "O5 -1.86 4.68 0.55", "C6 -0.10 1.89 1.29", "C7 -0.83 -0.32 2.02", "C8 -2.59 1.47 1.54", "Co9 0.67 -1.20 -2.06", "Co10 -0.59 -3.33 -2.01", "Co11 1.82 0.97 -1.93", "Co12 -0.64 1.09 -2.11", "C -1.16 1.03 1.64", "C -1.90 -1.31 2.37", "C 0.55 -0.66 2.03", "H -0.35 2.86 0.88", "H 0.86 1.83 1.78", "H -2.68 2.40 1.00", "H -3.23 0.72 1.07", "H -2.98 1.63 2.55", "H -1.49 -2.32 2.39", "H -2.73 -1.29 1.67", "H -2.29 -1.08 3.36", "H 0.81 -1.71 2.12", "H 1.31 0.03 2.39", "C 1.92 -0.22 -0.35", "O 2.92 -0.72 0.14", "Co -1.82 3.15 -1.97", "Co -3.03 5.23 -2.04", "Co -0.57 5.25 -2.00", "Co -1.79 -1.12 -1.91", "Co 3.16 -1.13 -1.99", "Co -1.84 1.72 -4.02", "Co 0.63 -2.58 -3.99", "Co 1.88 -0.43 -3.96", "Co 0.66 1.69 -4.01", "Co -3.03 1.00 -2.07", "Co -0.59 -0.43 -3.98", "Co -0.60 -4.69 -3.99", "Co 0.66 3.12 -2.09", "Co -1.81 -2.55 -3.95", "Co 0.64 -5.43 -2.10", "Co -1.84 -5.44 -2.09", "Co -3.07 -3.28 -2.09", "Co 3.09 1.68 -3.97", "Co 4.35 1.00 -2.08", "Co -0.60 3.83 -3.98", "Co -1.82 5.98 -3.97", "Co -3.04 -0.44 -3.98", "Co 1.88 -4.70 -3.99", "Co 1.88 3.83 -4.01"]}, "run_times": ["the ground state of a slab in VASP, in PBEsol and then RPBE and then r²SCAN (87 atoms): 4,554 s on 16 vCPUs (AMD EPYC).", "a core hole of a slab in VASP, in PBEsol and then RPBE and then r²SCAN, 12 runs (87 atoms): 4,475 to 14,400 s each on 16 vCPUs (AMD EPYC)."]}